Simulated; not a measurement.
{"formula": "BaMg2As2", "space_group": "P-3m1", "property": "core-level shift in X-ray photoemission", "of": {"line": "As 3d", "reference": "arsenic, in space group 166"}, "method": {"name": "r²SCAN without spin–orbit coupling, with a core electron taken out of one atom in a supercell of 45 atoms, and the valence electrons relaxed (ΔSCF). Our own script subtracts the reference crystal's result", "program": "VASP 6.6.1, with our DFT code and pydefect 0.10.1 for a charged supercell's images", "known_error": "In our tests on 31 lines of mostly covalent crystals with a gap and no oxygen or halogen, it missed the measured shifts by 0.3 eV on average, usually too high, and by about 0.9 in diamond, AlN and ZnS, while in ionic oxides most shifts were about 1 eV too high."}, "notes": ["The hole leaves the supercell charged. The screening part includes a correction of +0.25 eV for its periodic images, with the electrons' permittivity of 7.8 to 8.0 that our DFT code gives in r²SCAN.", "Counted from the valence band's top, as the known error's measurements of such crystals are too, a shift tells as much of that top as of the atom's charge. Counted from the Fermi level, as most spectra are, the line would lie higher by up to that top's real distance from the conduction band. The top is r²SCAN's, whose error differs between kinds of state, so a small shift between two crystals with unlike tops may be the functional's.", "A positive shift is a higher binding energy than the reference's. The initial-state part is from the level's depth in the ground state, and the screening part is positive where the hole is screened less well than in the reference. Satellites, vibrations and surfaces are left out.", "The level's depth is from the crystal's own cell, and the screening part from two runs of the supercell with the same settings, with the hole and without. There the hole's atom is a species of its own, and the others may have softer PAW files.", "The reference was calculated at its measured structure.", "The remaining notes are on the crystal's structure and ground state.", "The gap in r²SCAN+rVV10 is typically 20 to 30% too narrow, by our tests."], "caution": "Some of these results are doubtful; see the notes after them.", "values": {"binding_energy_from_the_valence_band_top_eV": 39.35, "binding_energy_shift_eV": -2.35, "initial_state_part_eV": -2.86, "screening_part_eV": 0.51, "counted_from": "the valence band's top", "reference_counted_from": "the Fermi level"}, "structure": {"cell": {"a": 4.47, "c": 7.724}, "sites": [["Ba", "1a", 0, 0, 0], ["Mg", "2d", "1/3", "2/3", 0.3772], ["As", "2d", "1/3", "2/3", 0.7265]], "relaxed_in": "r²SCAN+rVV10", "starting_structure": "a calculated one from the Materials Project"}, "ground_state": {"method": "r²SCAN+rVV10", "program": "our DFT code", "energy_above_hull_meV_per_atom": 0, "magnetic_order": "none"}, "notes_on_the_results": {"notes": ["In the supercell of the reference, arsenic, the hole raises the Fermi level by 0.2 eV, so these energies may all be too low by up to that much."]}, "run_times": {"this_property": ["Our DFT code, r²SCAN DFPT permittivity and Born charges with their ground state (5 atoms, 196 k-points, 196-point k-mesh for the density and further k-points of its own for the field's response): 18 s on 16 vCPUs (AMD EPYC).", "pydefect, image-charge correction: 1 s on 4 vCPUs (Intel Xeon).", "Its runs, timed or not, include those on its reference."]}}